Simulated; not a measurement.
{"formula": "SrS", "space_group": "Fm-3m", "property": "relaxed structure and ground state", "method": {"name": "r²SCANh", "program": "dft", "in_general": "The crystal is relaxed with density functional theory in a plane-wave PAW code, using r²SCANh, a hybrid of r²SCAN with a tenth of exact exchange, with spin. DFT starts from a learned potential's guess (PET-MAD or PET-OMat) where that lies near the starting structure, and from the starting structure too where the guess goes far. A few collinear magnetic orders are tried wherever a moment survives, and the relaxation keeps the starting symmetry unless such an order lowers it. All this is at 0 K, for perfectly ordered crystals, without zero-point energy, spin–orbit coupling, a Hubbard U or long-range dispersion forces. Here r²SCAN relaxes each crystal first and searches its magnetic orders. r²SCANh then relaxes it again on a coarser k-mesh, and its energy is corrected to the usual mesh by the change that r²SCAN shows between the two. That leaves an error of about 2 meV per atom in an insulator, and up to 20 in a metal. Where both functionals give a crystal no moments and a gap of over 0.15 eV, and r²SCAN shows that the coarser mesh displaces its structure, that is corrected in the same way."}, "values": {"volume_Å3_per_atom": 27.5, "density_g_per_cm3": 3.61, "formation_energy_eV_per_atom": -2.495, "band_gap_eV": 3.51, "least_direct_gap_eV": 4.01, "magnetic_order": "none"}, "structure": {"cell": {"a": 6.037}, "sites": [["Sr", "4a", 0, 0, 0], ["S", "4b", 0.5, 0.5, 0.5]], "relaxed_in": "r²SCANh", "starting_structure": "a measured one from the Crystallography Open Database", "before_relaxation": {"space_group": "Fm-3m", "cell": {"a": 6.019}, "sites": [["Sr", "4a", 0, 0, 0], ["S", "4b", 0.5, 0.5, 0.5]]}}, "measured": ["Measured at an unlisted temperature: a = 6.019 Å (Rutt et al., Chemical Communications, 2006; COD 7101265). The relaxed volume is 0.9% larger."], "notes_on_the_results": {"notes": ["Relaxed SrS: space group Fm-3m, 2 atoms in the primitive cell, 27.50 Å³ per atom, 3.61 g/cm³", "Neighbours: Sr has 6 S at 3.02 Å [SrS₆ octahedron]. S has 6 Sr at 3.02 Å.", "Formation energy: −2.495 eV per atom, from fcc Sr (space group Fm-3m, ferromagnetic in the lowest state that our search found in r²SCANh, unlike the real metal; the moments lower it by about 15 meV per atom) and orthorhombic S₈ (space group Fddd).", "Magnetism: no moments.", "r²SCAN had relaxed the crystal to 27.59 Å³ per atom.", "Band gap (r²SCANh): 3.51 eV, indirect, from Γ to X. The least direct gap is 4.01 eV, at X. On this structure r²SCAN's gap is 2.92 eV, and its least direct gap is 3.39 eV."]}, "run_times": {"this_calculation": ["r²SCAN single point, 4 runs (2 atoms): from 1 s to 4 s (both of those: 9×9×9 k-mesh) on 4 vCPUs (Intel Xeon), summing to 11 s.", "r²SCAN relaxation (2 atoms, 6×6×6 k-mesh, 4 steps): 2 s on 4 vCPUs (Intel Xeon).", "r²SCANh relaxation (2 atoms, 5×5×5 k-mesh, 3 steps): 6 s on 16 vCPUs (Intel Xeon).", "r²SCAN single point with band energies, 2 runs (2 atoms, 6×6×6 k-mesh): 1 s (bands at 6 k-points) and 4 s (bands at 46 k-points) on 4 vCPUs (Intel Xeon).", "r²SCANh single point (2 atoms, 6×6×6 k-mesh): 8 s on 16 vCPUs (Intel Xeon).", "Together these used 4.9 vCPU-minutes."]}}